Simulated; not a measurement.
{"formula": "C13H16O4", "space_group": "P2_1", "property": "band gap", "method": {"name": "HSE06, without phonons or spin–orbit coupling, but for the values that name the coupling", "program": "dft", "known_error": "In our tests on crystals of molecules or rare-gas atoms, HSE06's gap was 2 to 4.6 eV narrower than our G₀W₀'s and 3.8 narrower than one measured band gap, though 0.3 above one edge of absorption."}, "notes": ["HSE06's band edges were sought on its k-mesh, at points where the ground state's bands lie at or near their edges, and where its own levels pointed to a narrower gap. So a place that symmetry doesn't fix is usually taken from those bands, and is only rough.", "Coordinates of k are in the reciprocal axes of the conventional cell."], "values": {"band_gap_eV": 5.53, "gap_type": "indirect", "valence_top_at": "near k = (0, 0.33, 0)", "conduction_bottom_at": "zone-boundary point k = (0.5, 0, −0.5)", "least_direct_gap_eV": 5.6, "least_direct_gap_at": "near k = (0.47, 0.27, −0.52)", "band_gap_with_spin_orbit_eV": 5.53}, "structure": {"cell": {"a": 7.689, "b": 6.241, "c": 11.865, "beta": 95.84}, "sites": [["C", "2a", 0.0103, 0, 0.2803], ["C", "2a", 0.0348, 0.7123, 0.7821], ["C", "2a", 0.1204, 0.3167, 0.1677], ["C", "2a", 0.1308, 0.2444, 0.048], ["C", "2a", 0.1475, 0.3809, 0.6905], ["C", "2a", 0.2101, 0.6044, 0.5208], ["C", "2a", 0.2403, 0.4233, 0.6039], ["C", "2a", 0.2686, 0.8501, 0.6853], ["C", "2a", 0.2491, 0.1185, 0.006], ["C", "2a", 0.2804, 0.8639, 0.2301], ["C", "2a", 0.3096, 0.8068, 0.5666], ["C", "2a", 0.3681, 0.803, 0.1284], ["C", "2a", 0.4079, 0.0148, 0.0668], ["H", "2a", 0.0235, 0.3014, 0.9887], ["H", "2a", 0.0712, 0.6427, 0.5044], ["H", "2a", 0.0979, 0.0397, 0.3558], ["H", "2a", 0.0938, 0.4888, 0.1673], ["H", "2a", 0.1436, 0.6913, 0.8481], ["H", "2a", 0.1907, 0.2541, 0.7494], ["H", "2a", 0.2421, 0.2899, 0.2222], ["H", "2a", 0.2275, 0.0808, 0.9161], ["H", "2a", 0.2568, 0.562, 0.4397], ["H", "2a", 0.272, 0.9441, 0.5123], ["H", "2a", 0.2854, 0.6987, 0.0719], ["H", "2a", 0.3581, 0.3297, 0.5984], ["H", "2a", 0.4508, 0.7864, 0.5687], ["H", "2a", 0.4759, 0.1227, 0.1291], ["H", "2a", 0.4901, 0.721, 0.1561], ["H", "2a", 0.4988, 0.9736, 0.0053], ["O", "2a", 0.0931, 0.8439, 0.693], ["O", "2a", 0.1045, 0.8701, 0.2067], ["O", "2a", 0.3554, 0.9195, 0.3199], ["O", "2a", 0.3738, 0.8825, 0.7662]], "relaxed_in": "r²SCAN+rVV10", "starting_structure": "a measured one from the Crystallography Open Database"}, "ground_state": {"method": "r²SCAN+rVV10", "program": "dft", "energy_above_hull_meV_per_atom": 209, "band_gap_eV": 4.5, "magnetic_order": "none"}, "notes_on_the_results": {"notes": ["Spin–orbit coupling doesn't change the gap in r²SCAN on this structure, and so is taken not to change HSE06's.", "The remaining notes are on the crystal's structure and ground state.", "Its volume ends 5% smaller than in the measured structure from which it began. The calculation leaves out thermal and zero-point expansion."]}, "run_times": {"this_property": ["HSE06 single point with band energies (66 atoms, 12 k-points, bands at 8 k-points): 55 s on 16 vCPUs (Intel Xeon).", "r²SCAN single point, 2 runs (66 atoms): 9 s (18 k-points) and 27 s (72 k-points) on 16 vCPUs (Intel Xeon).", "r²SCAN single point with band energies, 3 runs (66 atoms, 18 k-points): from 34 s (bands at 15 k-points) to 55 s (bands at 72 k-points) on 16 vCPUs (Intel Xeon), summing to 2.2 min.", "r²SCAN+SOC single point with band energies (66 atoms, 18 k-points, with a search for the band edges over many further k-points): 3.4 min on 16 vCPUs (Intel Xeon).", "Together these used 1.9 vCPU-hours.", "Of these, the runs added for a study of the band edges with spin–orbit coupling (methods run: r²SCAN, r²SCAN+SOC) used 99 vCPU-minutes.", "A calculation may also rest on runs that weren't added for it."]}}